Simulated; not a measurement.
{"property": "core-level binding energies and their shifts (XPS)", "surface": "α-cristobalite SiO₂(101) with 2.4 OSiMe₃ and 2.4 OH per nm²", "species": "AcOH (acetic acid), after a reaction on the surface. It has become C3H7O2 (with CH3 from the slab, bonded to the surface's Si). Within the slab 1 Si–C bond opened.", "structure_from": "r²SCAN+rVV10 in our DFT code relaxed it, after a search with a learned potential. That search was for the whole adsorbate and met this product on the way, so other products may lie lower, and the barrier to it wasn't calculated. In that functional it lies at -1.23 eV from the clean slab and the free adsorbate.", "series": ["Core levels of the products of the adsorption of the carboxylic acids, RCOOH, on α-cristobalite SiO₂(101) with 2.4 OSiMe₃ and 2.4 OH per nm², changing the group R", "Core levels of the products of the adsorption of AcOH on the metals, nitrides and oxides that meet in selective deposition, changing the surface", "Core levels of the products of the adsorption of AcOH on α-cristobalite SiO₂(101), changing how the surface is ended"], "slab": "The slab was cut from the bulk crystal, with two sheets of tetrahedra. Its lowest layers are held at the bulk's places, and their cut bonds are capped with H. Its top was annealed with the learned potential PET-MAD-S 1.6, and r²SCAN+rVV10 then chose among several forms. SiMe₃ took the place of H in half of the silanols. Here its cell has 66 O, 36 Si, 52 H and 14 C in all, on 1.63 nm², which makes 0.61 of the added species per nm². The groups are crowded, and this is one of several ways to place them.", "definition": "A binding energy is the energy that takes one electron out of that atom's core shell, with the other electrons relaxed and the nuclei held, as in the main line of an X-ray photoelectron spectrum (XPS). It counts from the clean face's vacuum level, with the substrate's own lines held where they are on the clean face, as spectra are aligned in practice. A measured spectrum counts from the sample's Fermi level, and so lies several eV lower, so it's the distances between the lines here, the substrate's included, that compare with one. A shift is this line less the other, so that a positive one is a higher binding energy. Its initial-state part is the change in the depth of the shell's Kohn–Sham level without a hole, and its final-state part is the rest, which is negative where the hole is better screened. Satellites, multiplets and vibrations are left out.", "method": "Plane-wave PAW DFT in VASP 6.6.1, in r²SCAN, HSE06 and PBEsol, all on that one structure, with a cutoff of 450 eV, real-space projectors, Gaussian smearing of 0.05 eV, the Γ point, and the Coulomb kernel cut off across the vacuum. The PAW files are O, Si_GW, H and C. Each energy is the difference of two self-consistent total energies, with and without the hole (ΔSCF). The hole is spherical and has no spin, and the rest of the core is frozen. The runs have no spin. The electron leaves the slab. Our own classical correction turns the thin slab, with a hole in every cell, into a thick solid with one hole. It treats the hole as a charge in a layered dielectric (after Komsa and Pasquarello, Phys. Rev. Lett. 110, 095505, 2013), whose permittivity is the slab's own answer to a field in r²SCAN. With a hole the bands' fillings are held, with few or no empty bands, so VASP's warnings of too few bands and of their order are expected. The energy is minimised until a step gains under 3 meV, or for at most 16 steps (twice, if those still gain over 30), in PBEsol from the ground state's orbitals, and then in each other functional from the last one's. That aims at the state which grows out of the ground state, though where the hole pulls an empty level down, electrons can drift into it. Charges are Bader's, from critic2, and count the hole's own. They're only a rough guide to a shift, since a hole makes its atom's basin swell, and the border between two atoms of one element moves easily. So a species' gain of Bader electrons overstates what the hole draws from the slab, most of all where its atom is bonded to the surface. A bond here is a distance within about 0.4 Å of the sum of two covalent radii.", "scale": "The calculation gives only differences, so each functional is made to match one measured line of each element, which no shift depends on: O 1s at 539.9 eV in H2O gas (as given by Ozaki et al., 2016); C 1s at 290.84 eV in CH4 gas (as given by Wang and Chong, 2025); Si 2p3/2 at 107.1 eV in SiH4 gas (our estimate from the 107.3 eV that Ozaki et al., 2016 give for Si 2p, which we take for the doublet's centre).", "known_errors": "Our lab check was on OH, water and small molecules on oxides, half of them on TiO₂. r²SCAN missed 14 measured shifts between two lines of one element in one sample by 0.30 eV on average, or 11% of their mean size (HSE06 by 0.31 eV and PBEsol by 0.29 eV), and by 1.1 at most, and had the right sign in 14 of the 14 of 0.2 eV or more. It missed 4 distances between lines of unlike elements by 0.34 eV on average, or 0.16% (HSE06 by 0.26 eV and PBEsol by 0.53 eV), and by 0.5 at most. That met our own marks. It had no case like this one, with such a species on this sort of substrate, so these values' errors may be larger. On the molecules by which we chose the PAW files, r²SCAN's shifts differed on average from those of all-electron PySCF, whose whole core relaxes, by 0.03 eV for O (2%; 8 molecules; 0.05 eV in the final-state part alone), 0.05 eV for C (1%; 10 molecules; 0.03 eV in the final-state part alone) and 0.18 eV for Si (7%; 6 molecules; 0.11 eV in the final-state part alone). In tests on a few insulators and semiconductors, a line moved by 0.03 eV on average and 0.16 at most with the holes twice as far apart, at the same coverage (21 holes, in PBEsol); by 0.03 eV on average and 0.10 at most with a thicker slab (9 holes, in PBEsol); by 0.01 eV on average and 0.08 at most with a finer k-mesh (15 holes, in PBEsol); by 0.03 eV on average and 0.13 at most with a cutoff of 600 eV and exact projectors (9 holes, in r²SCAN). Between our thin slabs of one compound, the distance of the substrate's own lines from each other varies by up to about 0.4 eV (0.7 in SrTiO₃). No shift of a surface species from a free molecule was checked against measurements, and such a one also has the error of the face's vacuum level. The lines are for this coverage, and include the field of the species in the other cells. In three PBEsol tests outside metals, a quarter of the coverage moved a line by 0.14 to 0.37 eV, or 14 to 27% of the species' change to the vacuum level. A line also depends on its structure: bonds 0.02 Å shorter moved one molecule's Hf 4f by 0.22 eV.", "substrate": {"about": "Its own lines are of a hole on one atom near the clean slab's middle, which is only 7 Å under its outermost atoms, moved by their initial-state shifts to the mean of that element's atoms there.", "binding_energy_eV": {"Si 2p3/2": {"r²SCAN": 107.84, "HSE06": 107.87, "PBEsol": 107.58}, "O 1s": {"r²SCAN": 537.27, "HSE06": 537.23, "PBEsol": 537.22}}, "electronic_permittivity_in_the_slab's_middle_in_r²SCAN": 2.2, "change_of_the_vacuum_level_from_the_clean_face's_in_r²SCAN_eV": -0.18}, "lines": [{"line": "O 1s", "atom": "O1", "which_is": "O in C2H4O2, bonded to C, and to Si of the surface", "atoms_like_it_with_itself": 1, "bond_lengths_ang": {"C": [1.44], "surface Si": [1.65]}, "hydrogen_bonds": ["accepted from O, 1.85 Å from the H"], "height_over_the_clean_face's_outermost_heavy_atom_ang": -1.7, "binding_energy_eV": {"r²SCAN": 536.88, "HSE06": 536.85, "PBEsol": 536.94}, "shifts": [{"from": "the substrate's own line", "eV": {"r²SCAN": -0.39, "HSE06": -0.38, "PBEsol": -0.29}, "initial-state_part_in_r²SCAN_eV": -0.09, "final-state_part_in_r²SCAN_eV": -0.3}, {"from": "free AcOH's O bonded to C", "eV": {"HSE06": -1.35, "PBEsol": -1.32}, "initial-state_part_in_r²SCAN_eV": 0.17, "final-state_part_in_r²SCAN_eV": -1.48}], "in_r²SCAN": {"bader_charge_without_and_with_the_hole_e": [-1.39, -0.8], "species'_gain_of_bader_electrons_with_the_hole": 0.38, "correction_for_the_hole's_images_already_included_eV": 2.18}}, {"line": "C 1s", "atom": "C2", "which_is": "C in C2H4O2, bonded to 2 O and C, and to C of the surface", "atoms_like_it_with_itself": 1, "bond_lengths_ang": {"O": [1.4, 1.44], "C": [1.52], "surface C": [1.52]}, "height_over_the_clean_face's_outermost_heavy_atom_ang": -0.9, "binding_energy_eV": {"r²SCAN": 293.07, "HSE06": 293.17, "PBEsol": 293.04}, "shifts": [{"from": "free AcOH's C bonded to 2 O and C", "eV": {"r²SCAN": -2.19, "HSE06": -2.31, "PBEsol": -2.13}, "initial-state_part_in_r²SCAN_eV": -0.52, "final-state_part_in_r²SCAN_eV": -1.67}], "in_r²SCAN": {"bader_charge_without_and_with_the_hole_e": [1.05, -0.07], "species'_gain_of_bader_electrons_with_the_hole": 0.68, "correction_for_the_hole's_images_already_included_eV": 2.21}}, {"line": "O 1s", "atom": "O3", "which_is": "O in C2H4O2, bonded to H and C", "atoms_like_it_with_itself": 1, "bond_lengths_ang": {"H": [0.97], "C": [1.4]}, "height_over_the_clean_face's_outermost_heavy_atom_ang": -1.8, "binding_energy_eV": {"r²SCAN": 537.55, "HSE06": 537.54, "PBEsol": 537.54}, "shifts": [{"from": "the substrate's own line", "eV": {"r²SCAN": 0.29, "HSE06": 0.31, "PBEsol": 0.31}, "initial-state_part_in_r²SCAN_eV": 0.04, "final-state_part_in_r²SCAN_eV": 0.25}, {"from": "free AcOH's O bonded to H and C", "eV": {"r²SCAN": -2.58, "HSE06": -2.61, "PBEsol": -2.6}, "final-state_part_in_r²SCAN_eV": -1.27}], "in_r²SCAN": {"bader_charge_without_and_with_the_hole_e": [-1.21, -0.73], "species'_gain_of_bader_electrons_with_the_hole": 0.33, "correction_for_the_hole's_images_already_included_eV": 2.17}}, {"line": "C 1s", "atom": "C4", "which_is": "C in C2H4O2, bonded to 3 H and C", "atoms_like_it_with_itself": 1, "bond_lengths_ang": {"H": [1.09, 1.09, 1.09], "C": [1.52]}, "height_over_the_clean_face's_outermost_heavy_atom_ang": 0.0, "binding_energy_eV": {"r²SCAN": 289.86, "HSE06": 289.87, "PBEsol": 289.82}, "shifts": [{"from": "free AcOH's C bonded to 3 H and C", "eV": {"r²SCAN": -1.71, "HSE06": -1.74, "PBEsol": -1.74}, "initial-state_part_in_r²SCAN_eV": -0.62, "final-state_part_in_r²SCAN_eV": -1.09}], "in_r²SCAN": {"bader_charge_without_and_with_the_hole_e": [0.0, -1.09], "species'_gain_of_bader_electrons_with_the_hole": 0.25, "correction_for_the_hole's_images_already_included_eV": 2.27}}, {"line": "Si 2p3/2", "atom": "Si5", "which_is": "surface Si bonded to O and 2 C, and to O of the species", "atoms_like_it_with_itself": 1, "bond_lengths_ang": {"O": [1.63], "C": [1.84, 1.85], "species O": [1.65]}, "height_over_the_clean_face's_outermost_heavy_atom_ang": -1.4, "binding_energy_eV": {"r²SCAN": 106.52, "HSE06": 106.55, "PBEsol": 106.4}, "shifts": [{"from": "the substrate's own line", "eV": {"r²SCAN": -1.32, "HSE06": -1.32, "PBEsol": -1.18}, "initial-state_part_in_r²SCAN_eV": -1.14, "final-state_part_in_r²SCAN_eV": -0.18}], "in_r²SCAN": {"bader_charge_without_and_with_the_hole_e": [3.01, 2.61], "correction_for_the_hole's_images_already_included_eV": 2.19}}, {"line": "C 1s", "atom": "C6", "which_is": "surface C bonded to 3 H, and to C of the species", "atoms_like_it_with_itself": 1, "bond_lengths_ang": {"H": [1.09, 1.09, 1.09], "species C": [1.52]}, "height_over_the_clean_face's_outermost_heavy_atom_ang": -0.2, "binding_energy_eV": {"r²SCAN": 289.76, "HSE06": 289.78, "PBEsol": 289.73}, "in_r²SCAN": {"bader_charge_without_and_with_the_hole_e": [0.02, -1.1], "correction_for_the_hole's_images_already_included_eV": 2.25}}], "agreement_of_the_functionals": {"shifts_whose_sign_they_agree_on": 7, "shifts_whose_sign_they_disagree_on": 0, "their_mean_span": "0.08 eV, or 6% of the shifts' mean size"}, "clean_face's_top_atoms'_binding_energies_in_r²SCAN_eV": ["C bonded to 3 H and Si, 0.0 Å deep: 289.00", "Si bonded to O and 3 C, 1.4 Å deep: 105.70", "O bonded to H and Si, 3.3 Å deep: 537.76", "Si bonded to 4 O, 4.9 Å deep: 107.86", "O bonded to 2 Si, 2.7 Å deep: 536.72", "C bonded to 3 H and Si, 0.8 Å deep: 288.84", "C bonded to 3 H and Si, 1.9 Å deep: 288.60", "Si bonded to 4 O, 4.3 Å deep: 107.73"], "structure": {"about": "In Å, with z along the outward normal. The atoms with lines are numbered, and the rest of the species and the slab's nearest atoms follow.", "cell_ang": [[12.857, 0.0, 0.0], [-2.052, 12.692, 0.0], [0.0, 0.0, 23.0]], "atoms": ["O1 0.00 0.00 0.00", "C2 -0.82 -0.86 0.81", "O3 -1.42 -1.76 -0.09", "C4 0.03 -1.70 1.74", "Si5 1.14 1.14 0.35", "C6 -1.86 -0.03 1.54", "H -0.60 -2.41 2.27", "H 0.53 -1.06 2.48", "H 0.78 -2.24 1.17", "H -1.99 -1.25 -0.68", "H -2.53 -0.69 2.08", "H -1.39 0.65 2.25", "H -2.43 0.56 0.82", "O 1.22 2.04 -1.00", "C 2.76 0.32 0.69", "H 0.74 -1.25 -1.15", "C 0.70 2.22 1.79", "H -2.65 -3.26 1.10", "O -1.73 -0.63 -2.95", "H 1.47 2.99 1.89", "H 2.68 -0.32 1.57", "H 3.53 1.07 0.90", "H 0.69 1.65 2.72", "H 3.08 -0.30 -0.15", "H -0.26 2.72 1.68", "H -4.26 -0.97 0.57", "H -4.61 -0.82 -1.15", "O -2.71 -3.05 -2.58", "O 1.39 -1.85 -1.55", "H 0.31 -4.76 0.01", "O -2.58 1.42 -1.59", "H 0.52 -5.13 1.72", "Si -1.77 -2.15 -3.54", "C -4.97 -1.24 -0.21"]}, "run_times": ["the ground state of a slab in VASP, in PBEsol and then r²SCAN and then HSE06, with its answer to a field (168 atoms): 1,384 s on 16 vCPUs (Intel Xeon).", "a core hole of a slab in VASP, in PBEsol and then r²SCAN and then HSE06, 6 runs (168 atoms): 871 to 1,257 s each on 16 vCPUs (AMD EPYC, Intel Xeon)."]}